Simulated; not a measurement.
{"formula": "Nb5B2Sb", "space_group": "I4/mcm", "property": "electric field gradients and quadrupole couplings", "method": {"name": "r²SCAN", "program": "dft", "known_error": "In our tests on 74 crystals, 83 quadrupole couplings of various elements lay typically 10% from the measured ones, and within 25% four times in five, though small ones can be far off."}, "notes": ["The gradients are for atoms at rest. Vzz is the tensor's principal value of largest size. A coupling is the size of eQVzz/h, for the isotope's tabulated quadrupole moment Q (Stone, IAEA, INDC(NDS)-0833, 2021). A site's number counts its element's sites in the structure's order.", "Spin–orbit coupling is left out, which can move the gradients at and beside Sb. In our tests it moved some heavy elements' by next to nothing, and Bi's in Bi₂Se₃ by over half."], "caution": "Some of these results are doubtful; see the notes after them.", "values": {"sites": {"Nb1": {"Vzz_1e21_V_per_m2": 8.68, "asymmetry": 0.0, "isotope": "93Nb", "quadrupole_coupling_size_MHz": 67.1, "highest_NQR_line_MHz": 11.2}, "Nb2": {"Vzz_1e21_V_per_m2": -4.17, "asymmetry": 0.92, "isotope": "93Nb", "quadrupole_coupling_size_MHz": 32.3, "highest_NQR_line_MHz": 4.99}, "B": {"Vzz_1e21_V_per_m2": 0.75, "asymmetry": 0.0, "isotope": "11B", "quadrupole_coupling_size_MHz": 0.74, "highest_NQR_line_MHz": 0.37}, "Sb": {"Vzz_1e21_V_per_m2": 8.42, "asymmetry": 0.0, "Vzz_axis": "along c (towards a neighbouring Nb)", "isotope": "121Sb", "quadrupole_coupling_size_MHz": 111, "highest_NQR_line_MHz": 33.2}}}, "structure": {"cell": {"a": 6.392, "c": 11.981}, "sites": [["Nb", "4c", 0, 0, 0], ["Nb", "16l", 0.1636, 0.6636, 0.1307], ["B", "8h", 0.378, 0.878, 0], ["Sb", "4a", 0, 0, 0.25]], "relaxed_in": "r²SCAN", "starting_structure": "a calculated one from the Alexandria database"}, "ground_state": {"method": "r²SCAN", "program": "dft", "energy_above_hull_meV_per_atom": 52, "magnetic_order": "none"}, "notes_on_the_results": {"notes": ["By Löwdin's projections, Sb's p orbital along the axis of Vzz holds 1.12 electrons, and the two across it 1.19 each on average. These counts move charge from anions to cations, so they compare only between sites with like neighbours, and to about 0.03 electron. In our tests an imbalance of under 0.2 electron followed the gradient poorly.", "At Nb1, Nb2 and B, a coarser mesh of k-points may change the gradient by up to a quarter, or by 0.04 × 10²¹ V/m² where it is small.", "Where the asymmetry is near 1, Vzz's sign and axis say little."]}, "run_times": {"this_property": ["r²SCAN single point with electric field gradients (16 atoms, 800 k-points): 10 s on 16 vCPUs (AMD EPYC).", "r²SCAN single point with electric field gradients (16 atoms, 432 k-points): 38 s on 4 vCPUs (Intel Xeon).", "r²SCAN single point (16 atoms, 432 k-points): 56 s on 4 vCPUs (Intel Xeon).", "Together these used 8.9 vCPU-minutes."]}}